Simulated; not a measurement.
{"formula": "SrAs2S4", "space_group": "P1", "property": "relaxed structure and formation energy", "method": {"name": "r²SCAN+rVV10", "program": "dft", "known_error": "On compounds with a large volume per atom in our tests, it missed measured formation enthalpies by 0.06 eV per atom and volumes by 1.7% on average. Its competing phases and elements may have used any of our builds. Put on one zero, their energies agreed within 0.13 meV per atom in nine of ten, but about one magnetic run in fifty ended in another state."}, "notes": ["The hull is built from a list of measured and predicted phases of these elements, in the same method. Most of those were relaxed by a learned potential and then loosely by DFT, which in a few left the potential's cell as it was.", "A label such as As1 counts that element's sites, in the structure's order.", "The formation energy is relative to fcc Sr (ferromagnetic in r²SCAN+rVV10, unlike the real metal; the moments lower that metal by about 8 meV per Sr atom), grey As and orthorhombic S₈.", "Our list of phases has no other structure of this formula, so none was compared.", "The gap in r²SCAN+rVV10 is typically 20 to 30% too narrow, by our tests."], "caution": "Some of these results are doubtful; see the notes after them.", "structure": {"cell": {"a": 5.603, "b": 5.899, "c": 5.853, "alpha": 102.33, "beta": 92.82, "gamma": 108.13}, "sites": [["Sr", "1a", 0, 0, 0], ["As", "1a", 0.427, 0.8436, 0.4466], ["As", "1a", 0.7703, 0.42, 0.2959], ["S", "1a", 0.0127, 0.8449, 0.4764], ["S", "1a", 0.3704, 0.435, 0.3946], ["S", "1a", 0.4677, 0.8957, 0.0878], ["S", "1a", 0.8062, 0.4319, 0.9321]], "relaxed_in": "r²SCAN+rVV10", "before_relaxation": {"source": "a calculated one from the Materials Project", "space_group": "P1", "cell": {"a": 5.878, "b": 5.999, "c": 6.009, "alpha": 103.06, "beta": 92.8, "gamma": 106.71}, "sites": [["Sr", "1a", 0, 0, 0], ["As", "1a", 0.4246, 0.8939, 0.4709], ["As", "1a", 0.731, 0.4316, 0.2816], ["S", "1a", 0.0483, 0.9164, 0.4892], ["S", "1a", 0.3542, 0.4886, 0.3414], ["S", "1a", 0.5029, 0.9986, 0.1263], ["S", "1a", 0.8075, 0.4535, 0.9304]]}}, "values": {"formation_energy_eV_per_atom": -0.793, "energy_above_hull_meV_per_atom": 63, "cohesive_energy_eV_per_atom": 3.7, "band_gap_eV": 1.54, "gap_is_direct": false, "least_direct_gap_eV": 1.66, "density_g_per_cm3": 3.41, "volume_Å3_per_atom": 25.46, "magnetic_order": "none", "dimensions_of_bonding": 3, "is_polar": true, "nearest_neighbours_Å": {"As–S": 2.16, "Sr–S": 2.92}, "neighbours": {"Sr": "7 S at 2.92 to 3.15 Å and 1 As at 3.34 Å [1 more As at 3.90 Å]", "As1": "3 S (1 at 2.20, 1 at 2.28 and 1 at 2.34 Å) [AsS₃ trigonal pyramid]", "As2": "3 S (1 at 2.16, 1 at 2.36 and 1 at 2.42 Å) and 1 Sr at 3.34 Å", "S1": "2 As at 2.34 and 2.42 Å (102° apart) and 2 Sr at 3.02 and 3.12 Å", "S2": "2 As at 2.28 and 2.36 Å (101° apart) and 1 Sr at 3.15 Å", "S3 and S4": "1 As at 2.16 to 2.20 Å and 2 Sr at 2.92 to 3.15 Å"}, "lowest_mixture_of_other_formulas": [{"formula": "Sr2As2S5", "space_group": "Pca2_1", "share_of_atoms": 0.643, "formation_energy_eV_per_atom": -1.235, "structure_is_by_analogy": true}, {"formula": "As2S3", "space_group": "P2_1/c", "share_of_atoms": 0.357, "formation_energy_eV_per_atom": -0.172, "structure_is_from": "the Materials Project"}], "energy_above_that_mixture_meV_per_atom": 63}, "notes_on_the_results": {"notes": ["DFT reaches this structure both by itself and after a learned potential has taken the relaxation's first steps. No distortion of lower symmetry was looked for, except any that an order of spins or orbitals brings, so the crystal may be unstable against one.", "The crystal's relaxation moved far from the starting structure.", "Through its 7 S, Sr shares edges with 2 As, and corners with 6 Sr and 6 As. Through its 3 S, each As shares an edge with 1 Sr, and corners with 3 Sr and 2 As (As–S–As 101 to 102°).", "No moments survive from a start with parallel spins.", "The band gap is indirect, from a point near k = (0.13, 0.05, −0.52) to a point near k = (0.41, −0.2, 0.47). The least direct gap lies at a point near k = (0.41, −0.21, 0.47). Here k is in the reciprocal axes of the conventional cell."]}, "run_times": {"relaxation_and_ground_state": ["r²SCAN+rVV10 single point, 2 runs (7 atoms, 48 k-points, spin-polarised): 4 s each on 16 vCPUs (AMD EPYC).", "r²SCAN+rVV10 single point (7 atoms, 240 k-points): 25 s on 4 vCPUs (AMD EPYC).", "r²SCAN+rVV10 relaxation, 3 runs (7 atoms): from 15 s (48 k-points, 6 steps) to 29 s (48 k-points, 18 steps) on 4 vCPUs, summing to 62 s.", "r²SCAN+rVV10 single point with band energies, 3 runs (7 atoms, 48 k-points): from 9 s (bands at 59 k-points) to 78 s (bands at 150 k-points) on 4 vCPUs, summing to 98 s.", "Together these used 14 vCPU-minutes."]}}